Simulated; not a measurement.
{"formula": "Li2UZrO6", "space_group": "R3", "property": "electric field gradients and quadrupole couplings", "method": {"name": "r²SCAN", "program": "dft", "known_error": "In our tests on 74 crystals, 83 quadrupole couplings of various elements lay typically 10% from the measured ones, and within 25% four times in five, though small ones can be far off."}, "notes": ["The gradients are for atoms at rest. Vzz is the tensor's principal value of largest size. A coupling is the size of eQVzz/h, for the isotope's tabulated quadrupole moment Q (Stone, IAEA, INDC(NDS)-0833, 2021). A site's number counts its element's sites in the structure's order. The gradients are calculated with harder PAW data than usual, which can change the gradients at elements other than U by about a tenth.", "Spin–orbit coupling is left out, which can move the gradients at and beside U. In our tests it moved some heavy elements' by next to nothing, and Bi's in Bi₂Se₃ by over half.", "The remaining notes are on the crystal's structure and ground state.", "Where empty 5f levels set the gap, that in r²SCAN can be far narrower than a hybrid functional's, and we haven't tested it against measurement.", "With spin–orbit coupling a gap in r²SCAN is usually too narrow, so it needn't be nearer the real one than the gap without."], "values": {"sites": {"Li1": {"Vzz_1e21_V_per_m2": 0.117, "asymmetry": 0.0, "isotope": "7Li", "quadrupole_coupling_size_MHz": 0.113, "highest_NQR_line_MHz": 0.056}, "Li2": {"Vzz_1e21_V_per_m2": 0.161, "asymmetry": 0.0, "isotope": "7Li", "quadrupole_coupling_size_MHz": 0.156, "highest_NQR_line_MHz": 0.078}, "U": {"Vzz_1e21_V_per_m2": -0.193, "asymmetry": 0.0, "Vzz_axis": "along c"}, "Zr": {"Vzz_1e21_V_per_m2": -0.45, "asymmetry": 0.0, "isotope": "91Zr", "quadrupole_coupling_size_MHz": 1.93, "highest_NQR_line_MHz": 0.578}, "O1": {"Vzz_1e21_V_per_m2": 1.81, "asymmetry": 0.42, "isotope": "17O", "quadrupole_coupling_size_MHz": 1.12, "highest_NQR_line_MHz": 0.325}, "O2": {"Vzz_1e21_V_per_m2": 1.75, "asymmetry": 0.41, "isotope": "17O", "quadrupole_coupling_size_MHz": 1.08, "highest_NQR_line_MHz": 0.315}}}, "structure": {"cell": {"a": 5.314, "c": 14.478}, "sites": [["Li", "3a", 0, 0, 0], ["Li", "3a", 0, 0, 0.4938], ["U", "3a", 0, 0, 0.7151], ["Zr", "3a", 0, 0, 0.217], ["O", "9b", 0.0329, 0.3457, 0.7914], ["O", "9b", 0.0325, 0.6852, 0.2929]], "relaxed_in": "r²SCAN", "starting_structure": "a calculated one from the Alexandria database"}, "ground_state": {"method": "r²SCAN", "program": "dft", "energy_above_hull_meV_per_atom": 48, "magnetic_order": "none"}, "run_times": {"this_property": ["r²SCAN single point with electric field gradients (10 atoms, 7×7×7 k-mesh, 800 eV cutoff): 54 s on 4 vCPUs (Intel Xeon)."]}}